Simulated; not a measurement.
{"formula": "BiRu2O6", "space_group": "P-31m", "property": "magnetic ordering temperature, exchange couplings and magnons", "method": {"name": "r²SCAN linear response, with a classical Monte Carlo", "program": "The DFT code and UppASD 6.0.2"}, "notes": ["The spins are turned slightly, with all the electrons free to relax, and the energy is mapped on E = −Σ J e·e over pairs of unit vectors, so a positive J favours parallel spins.", "The Curie–Weiss temperature is much rougher than an ordering temperature, and can have the wrong sign where couplings compete.", "A coupling's neighbours are the number of such pairs that an atom of its first site has, on average.", "With the same couplings, quantum spins S would have mean-field and Curie–Weiss temperatures (S + 1)/S times as large as these classical ones.", "The values leave out spin–orbit coupling.", "The remaining notes are on the crystal's structure and ground state.", "The ground state's two gaps alone don't show whether spin–orbit coupling has inverted the bands.", "The magnetic orders were compared without spin–orbit coupling, which is strong on Ru, and can change which is lowest.", "r²SCAN can choose the wrong magnetic order, or give one to a crystal that really has none."], "caution": "Some of these results are doubtful; see the notes after them.", "structure": {"cell": {"a": 5.198, "c": 4.924}, "sites": [["Bi", "1a", 0, 0, 0], ["Ru", "2d", "1/3", "2/3", 0.5], ["O", "6k", 0.3643, 0, 0.2838]], "relaxed_in": "r²SCAN", "starting_structure": "a calculated one from the Alexandria database"}, "values": {"neel_temperature_K": null, "mean_field_temperature_K": 316, "curie_weiss_temperature_K": 149, "model_keeps_the_order": true, "magnon_bandwidth_meV": 159, "fastest_magnon_speed_km_per_s": 15, "mean_spins_with_what_they_induce_μB": {"Ru": 2.37}, "chief_couplings": [{"pair": "Ru–Ru", "distance_Å": 3.0, "neighbours": 3, "spins": "parallel", "J_meV": 24.7}, {"pair": "Ru–Ru", "distance_Å": 4.92, "neighbours": 2, "spins": "opposed", "J_meV": -4.9}, {"pair": "Ru–Ru", "distance_Å": 5.2, "neighbours": 6, "spins": "parallel", "J_meV": 8.0}, {"pair": "Ru–Ru", "distance_Å": 5.77, "neighbours": 6, "spins": "opposed", "J_meV": -1.0}, {"pair": "Ru–Ru", "distance_Å": 6.0, "neighbours": 3, "spins": "parallel", "J_meV": -21.2}, {"pair": "Ru–Ru", "distance_Å": 7.16, "neighbours": 6, "spins": "opposed", "J_meV": -0.4}, {"pair": "Ru–Ru", "distance_Å": 7.16, "neighbours": 6, "spins": "opposed", "J_meV": 0.4}]}, "ground_state": {"method": "r²SCAN", "program": "dft", "energy_above_hull_meV_per_atom": 28, "magnetic_order": "antiferromagnetic"}, "notes_on_the_results": {"notes": ["In this calculation it is an insulator, with a gap of 0.20 eV. That is judged on a k-mesh, between whose points so narrow a gap may close. The moment on O (0.22 μB) counts as induced, and not as a spin. Induced moments are by Hirshfeld's partitioning.", "All of one atom's couplings add up to: Ru +81.6 meV. In such a sum each counts as positive where it favours this order. The model fades them out between 7 and 14 Å, and each sum is of the faded ones, though the chief couplings are given whole. In the model, parallel spins lie 22 meV per spin above this order, with the structure held.", "This order isn't quite stable in the model, but cooling it in UppASD finds nothing that is lower by a thousandth of its energy.", "In a classical Monte Carlo (UppASD) it orders at 105 K, against 316 K in mean field. In two directions or three the order has next to no stiffness against a slow twist, since its couplings are weak there, or cancel. The Monte Carlo's figure then rests on what little holds the order together, and on the shape of the sample that was simulated, so it isn't given as a value. Whether and where the real crystal orders would also depend on quantum fluctuations and on the anisotropy, which is left out.", "The magnons are from linear spin-wave theory without anisotropy. The long waves' speed in the slowest direction couldn't be settled.", "The response is on a k-mesh of 196 points, with a smearing of 0.05 eV. The DFT code warned that this smearing is too wide for a gap on that mesh, so the couplings may be far from those at 0 K.", "The remaining notes are on the crystal's structure and ground state.", "Without a U, the gap in r²SCAN of a compound with moments on an open d shell can be several times too narrow."]}, "run_times": {"this_property": ["r²SCAN single point (18 atoms, 75 k-points, spin-polarised, light settings): 15 s on 4 vCPUs (Intel Xeon).", "r²SCAN single point with exchange couplings (18 atoms, 196 k-points, spin-polarised): 6.5 min on 16 vCPUs (Intel Xeon).", "UppASD, classical Heisenberg Monte Carlo temperature scan with the model's ground state and spin waves (4 spins and 398 couplings per cell, supercells of some thousands of spins): 2.1 min on 2 vCPUs (AMD EPYC).", "Together these used 1.8 vCPU-hours."]}}